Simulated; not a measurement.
{"formula": "HfPd2Au4", "space_group": "C2/m", "property": "Mössbauer parameters", "of": {"nucleus": "197Au"}, "method": {"name": "r²SCAN", "program": "dft", "known_error": "Those of linear gold(I) were 11 to 38% too small, and those of square-planar gold(III) up to 1.9 mm/s off, most of all where the measured one is near zero."}, "notes": ["Spin–orbit coupling is left out, which can move the gradients at and beside Hf and Au. In our tests it moved some heavy elements' by next to nothing, and Bi's in Bi₂Se₃ by over half."], "values": {"sites": {"Au1": {"isomer_shift_mm_per_s": null, "quadrupole_splitting_mm_per_s": 0.74, "Vzz_1e21_V_per_m2": 6.96, "asymmetry": 0.07, "Vzz_axis": "along its bonds to Au and Hf"}, "Au2": {"isomer_shift_mm_per_s": null, "quadrupole_splitting_mm_per_s": -0.73, "Vzz_1e21_V_per_m2": -6.74, "asymmetry": 0.34, "Vzz_axis": "along c"}}}, "structure": {"cell": {"a": 9.341, "b": 3.962, "c": 6.48, "beta": 97.59}, "sites": [["Hf", "2a", 0, 0, 0], ["Pd", "4i", 0.4351, 0, 0.2823], ["Au", "4i", 0.1433, 0, 0.4249], ["Au", "4i", 0.285, 0, 0.8605]], "relaxed_in": "r²SCAN", "starting_structure": "a guess, made by putting other elements into another crystal's structure, and relaxing or resizing it with learned potentials"}, "ground_state": {"method": "r²SCAN", "program": "dft", "energy_above_hull_meV_per_atom": 7, "magnetic_order": "none"}, "notes_on_the_results": {"notes": ["The parameters are for atoms at rest. Velocities are for the γ ray of 77.3 keV. The splitting has the sign of eQVzz, for the ground level's tabulated quadrupole moment Q of +547 mb (Stone, IAEA, INDC(NDS)-0833, 2021). A site's number counts its element's sites in the structure's order.", "At Au1 the isomer shift comes out as +0.86 mm/s.", "At Au2 the isomer shift comes out as +2.33 mm/s.", "By Löwdin's projections in the DFT code, Au1's d orbitals hold 9.71 electrons, and dxy + dx²−y² − (dxz + dyz)/2 − dz² is +0.05, with z along the axis of Vzz; Au2's d orbitals hold 9.63 electrons, and dxy + dx²−y² − (dxz + dyz)/2 − dz² is −0.04, with z along the axis of Vzz. These counts move charge from anions to cations, so they compare only between sites with like neighbours, and to about 0.03 electron. A positive imbalance makes Vzz more positive, but uneven p orbitals, which aren't counted, often outweigh it.", "The isomer shift is against a source in Pt, from the density at the nucleus by a straight line that is fitted to the measured shifts of 12 sites. It misses those by nearly a fifth of their range, so the shift isn't given as a value."]}, "run_times": {"this_property": ["r²SCAN single point with electric field gradients (7 atoms, 3,750 k-points): 71 s on 16 vCPUs (Intel Xeon).", "r²SCAN single point with electric field gradients on a coarser k-mesh as a check (7 atoms, 1,600 k-points): 2.1 min on 4 vCPUs (Intel Xeon).", "r²SCAN single point (7 atoms, 784 k-points): 22 s on 16 vCPUs (AMD EPYC).", "Together these used 33 vCPU-minutes."]}}